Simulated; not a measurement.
{"formula": "TlSnPS4", "space_group": "Pna2_1", "property": "orbital make-up of the electronic states", "method": {"name": "r²SCAN+rVV10, with Löwdin's projections of the states", "program": "our DFT code", "known_error": "In our tests on 61 crystals, our DFT code and VASP agreed within 0.05 eV on a centre and 1 point on a share nine times in ten, but another choice of orbitals often changes a share by 10 to 60% of itself, and typically moves a centre by 0.1 eV, or by 0.3 for an early metal's d and 0.7 for a metal's p."}, "notes": ["Our DFT code projects the states on free atoms' orbitals, made orthogonal by Löwdin's method, and our own script averages over energy, so counts and shares are approximate.", "A shell's centre is the mean energy of the middle 80% of its filled states, over all its element's atoms, and its marks are the means around their 10% and 90% points. Its count includes its share of the bonds, so a formally empty shell has one too.", "Energies are from the valence-band top, and states are counted down to −17 eV. A shell may have gaps between its marks, so its centre is a mean and needn't be a level. Weight in a distant band can pull a mark far out, and the centre too.", "The shares of the highest filled and the lowest empty state are means over any states that are degenerate with them. Those within 0.3 eV can differ, since a flatter band nearby can outweigh that state.", "The rest of the states lies in shells that aren't named, such as most elements' outer s, or in no orbital, as between the atoms.", "These states are calculated without spin–orbit coupling, which would split Sn 5p and Tl 6p.", "The remaining notes are on the crystal's structure and ground state.", "The gap in r²SCAN+rVV10 is typically 20 to 30% too narrow, by our tests.", "With spin–orbit coupling a gap in r²SCAN+rVV10 is usually too narrow, so it needn't be nearer the real one than the gap without."], "values": {"filled_shells": {"Tl 6s": {"electrons_per_atom": 1.9, "centre_eV": -4.27, "lower_mark_eV": -6.1, "upper_mark_eV": -1.2}, "Tl 6p": {"electrons_per_atom": 0.9, "centre_eV": null, "lower_mark_eV": null, "upper_mark_eV": -1.3}, "Sn 5s": {"electrons_per_atom": 1.9, "centre_eV": -5.02, "lower_mark_eV": -8.2, "upper_mark_eV": -0.4}, "Sn 5p": {"electrons_per_atom": 1.6, "centre_eV": null, "lower_mark_eV": null, "upper_mark_eV": -1.4}, "P 3p": {"electrons_per_atom": 2.8, "centre_eV": null, "lower_mark_eV": null, "upper_mark_eV": -4.4}, "S 3p": {"electrons_per_atom": 4.5, "centre_eV": -2.86, "lower_mark_eV": -6.5, "upper_mark_eV": -0.9}}, "shares_within_0.3_eV_of_the_valence_band_top_percent": {"S 3p": 63, "Sn 5s": 26, "Sn 5p": 4, "P 3p": 2, "Tl 6p": 1, "Tl 6s": 1, "the rest": 3}, "shares_within_0.3_eV_of_the_conduction_band_bottom_percent": {"S 3p": 26, "Tl 6p": 22, "Sn 5p": 20, "P 3p": 5, "Sn 5s": 1, "Tl 6s": 1, "the rest": 26}, "shares_of_the_highest_filled_state_percent": {"S 3p": 64, "Sn 5s": 28, "P 3p": 2, "Tl 6s": 1, "Sn 5p": 1, "Tl 6p": 1, "the rest": 3}, "shares_of_the_lowest_empty_state_percent": {"Tl 6p": 48, "S 3p": 20, "P 3p": 4, "Sn 5p": 1, "Sn 5s": 1, "Tl 6s": 1, "the rest": 26}}, "structure": {"cell": {"a": 11.819, "b": 8.809, "c": 6.629}, "sites": [["Tl", "4a", 0.1038, 0.1349, 0], ["Sn", "4a", 0.1312, 0.6176, 0.0454], ["P", "4a", 0.1588, 0.3729, 0.4798], ["S", "4a", 0.0463, 0.1947, 0.4943], ["S", "4a", 0.07, 0.5736, 0.4576], ["S", "4a", 0.2374, 0.849, 0.7389], ["S", "4a", 0.2426, 0.8706, 0.2331]], "relaxed_in": "r²SCAN+rVV10", "starting_structure": "a calculated one from the Materials Project"}, "ground_state": {"method": "r²SCAN+rVV10", "program": "our DFT code", "energy_above_hull_meV_per_atom": 2, "magnetic_order": "none"}, "notes_on_the_results": {"notes": ["Part of Tl 6p lies far down, among the s bands, which pull its lower mark down to −14.2 eV, and can pull its centre too, which comes out at −4.68 eV, so neither is given as a value.", "Part of Sn 5p lies far down, among the s bands, which pull its lower mark down to −12.5 eV, and can pull its centre too, which comes out at −4.03 eV, so neither is given as a value.", "Part of P 3p lies far down, among the s bands, which pull its lower mark down to −13.4 eV, and can pull its centre too, which comes out at −8.17 eV, so neither is given as a value."]}, "run_times": {"this_property": ["Our DFT code, r²SCAN+rVV10 single point with density of states (28 atoms, 36 k-points, 315-point k-mesh for the density of states): 1.9 min on 16 vCPUs (AMD EPYC)."]}}